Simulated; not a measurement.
{"formula": "Ca2Y", "space_group": "P-3m1", "property": "relaxed structure and formation energy", "method": {"name": "r²SCAN", "program": "dft", "known_error": "On alloys and other crystals with few anions or none in our tests, it missed measured formation enthalpies by 0.05 eV per atom and volumes by 1.5% on average. Its competing phases and elements may have used any of our builds. Put on one zero, their energies agreed within 0.13 meV per atom in nine of ten, but about one magnetic run in fifty ended in another state."}, "notes": ["A learned potential took the relaxation's first steps, and DFT finished it. No distortion of lower symmetry was looked for, except any that an order of spins or orbitals brings, so the crystal may be unstable against one.", "The hull is built from a list of measured and predicted phases of these elements, in the same method. Most of those were relaxed by a learned potential and then loosely by DFT, which in a few left the potential's cell as it was.", "In our tests the cohesive energies of 22 transition metals missed by 0.4 eV per atom on average, and a compound carries its elements' errors in proportion.", "The states at the Fermi level are averaged over about 0.1 eV.", "The formation energy is relative to fcc Ca and hcp Y (ferromagnetic in r²SCAN, unlike the real metal; the moments lower that metal by about 40 meV per Y atom).", "r²SCAN can give a metal moments that are too large, or that the real one lacks, and can choose the wrong order."], "caution": "Some of these results are doubtful; see the notes after them.", "structure": {"cell": {"a": 3.792, "c": 9.474}, "sites": [["Ca", "2d", "1/3", "2/3", 0.3235], ["Y", "1a", 0, 0, 0]], "relaxed_in": "r²SCAN", "before_relaxation": {"source": "a calculated one from the Alexandria database", "space_group": "P-3m1", "cell": {"a": 3.744, "c": 9.395}, "sites": [["Ca", "2d", "1/3", "2/3", 0.3253], ["Y", "1a", 0, 0, 0]]}}, "values": {"formation_energy_eV_per_atom": 0.093, "energy_above_hull_meV_per_atom": 93, "cohesive_energy_eV_per_atom": 2.67, "band_gap_eV": 0.0, "states_at_fermi_level_per_eV_per_atom": 1.3, "unenhanced_sommerfeld_coefficient_mJ_per_K2_per_mol_of_atoms": 3.07, "density_g_per_cm3": 2.38, "volume_Å3_per_atom": 39.34, "magnetic_order": "antiferromagnetic", "kind_of_order_is_decided_in_this_method": false, "net_moment_μB_per_formula_unit": 0.0, "dimensions_of_bonding": 3, "is_polar": false, "nearest_neighbours_Å": {"Ca–Y": 3.77}, "neighbours": {"Ca": "3 Y at 3.77 Å and 9 Ca (6 at 3.79 and 3 at 4.00 Å) [cuboctahedron]", "Y": "6 Ca at 3.77 Å and 6 Y at 3.79 Å [cuboctahedron]"}, "lowest_mixture_of_other_formulas": [{"formula": "Ca", "share_of_atoms": 0.667}, {"formula": "Y", "share_of_atoms": 0.333}], "energy_above_that_mixture_meV_per_atom": 93}, "notes_on_the_results": {"notes": ["Another structure of this formula, one built by analogy in space group P-3m1 too but with its atoms arranged differently, lies 53 meV per atom below the crystal. That structure has a formation energy of 0.039 eV per atom and 39.3 Å³ per atom, and is listed with 6 atoms in its primitive cell. On its own mesh of k-points, that structure's gap is zero in r²SCAN.", "The magnetic order is undecided, since the lowest states are too close to rank with confidence."]}, "run_times": {"relaxation_and_ground_state": ["The learned potential PET-MAD, first guess at the structure, which DFT may not use (3 atoms): 14 s on 4 vCPUs (AMD EPYC).", "r²SCAN single point, 9 runs: from 7 s (3 atoms, 243 k-points, light settings) to 70 s (6 atoms, 200 k-points, spin-polarised, light settings) on 4 vCPUs (Intel Xeon), summing to 3.9 min.", "r²SCAN single point, 2 runs (12 atoms, 144 k-points, spin-polarised, light settings): 27 to 35 s each on 16 vCPUs (Intel Xeon).", "r²SCAN relaxation (3 atoms, 400 k-points, spin-polarised, 6 steps): 47 s on 4 vCPUs (Intel Xeon).", "r²SCAN relaxation, 2 runs (spin-polarised): 29 s (3 atoms, 1,944 k-points, 3 steps) and 36 s (6 atoms, 972 k-points, 5 steps) on 16 vCPUs (Intel Xeon).", "r²SCAN single point with band energies (6 atoms, 972 k-points, bands at 115 k-points, spin-polarised): 30 s on 16 vCPUs (Intel Xeon).", "Together these used 61 vCPU-minutes."]}}